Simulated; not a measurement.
{"formula": "ScHf2P", "space_group": "Cmcm", "property": "magnetic moments under pressure", "method": {"name": "r²SCAN, from cells of slightly less and more volume with the shape and atoms relaxed, at 0 K", "program": "dft", "known_error": "In our tests of r²SCAN on three strongly magnetic metals, the net moment's fall with pressure was within 12% of the measured one in two of them, but three times too small in YFe₂, and in 29 crystals whose d ln m/d ln V was 1 or more, another meta-GGA found no magnetic order in half, and typically differed by a factor of two in the rest."}, "notes": ["The values leave out spin–orbit coupling."], "caution": "The crystal's structure or ground state is in some doubt; see the notes after the results.", "values": {"log_moment_slope_with_log_volume": 1.58, "hydrostatic_bulk_modulus_GPa": 117}, "structure": {"cell": {"a": 3.543, "b": 10.626, "c": 8.309}, "sites": [["Sc", "4c", 0, 0.066, 0.25], ["Hf", "8f", 0, 0.3605, 0.047], ["P", "4c", 0, 0.7649, 0.25]], "relaxed_in": "r²SCAN", "starting_structure": "a calculated one from the Alexandria database"}, "ground_state": {"method": "r²SCAN", "program": "dft", "energy_above_hull_meV_per_atom": 51, "magnetic_order": "ferromagnetic", "kind_of_order_is_decided_in_this_method": false}, "notes_on_the_results": {"notes": ["With 2% less and more volume (steps of 0.02 in ln V), and the shape and atoms relaxed, in the same magnetic order, the pressure changes by +2.42 and −2.26 GPa, which is a bulk modulus of 117 GPa. Each 1% of volume changes a by 0.34%, b by 0.37% and c by 0.29%.", "The integral of the spin density's size, which is 0.21 μB per atom, changes by −3.72% when squeezed and by +2.59% when stretched, so d ln m/d ln V is 1.58. The net moment changes by −0.027 and +0.018 μB per formula unit.", "The remaining notes are on the crystal's structure and ground state.", "The magnetic order is undecided, since the lowest states are too close to rank with confidence. DFT often gives a metal weak moments that the real one lacks, so this one's may not be real."]}, "run_times": {"this_property": ["r²SCAN relaxation in a fixed cell, 6 runs (8 atoms, 576 k-points, spin-polarised): from 38 s (1 step) to 68 s (5 steps) on 16 vCPUs (Intel Xeon), summing to 5.2 min."]}}